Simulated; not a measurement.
{"material": "amorphous B₅₇Li₃₅Al₈ oxide", "nominal_atomic_percent": {"Al": 3.72, "B": 26.51, "Li": 16.28, "O": 53.49}, "how_its_cells_were_made": "The learned potential PET-MAD-S 1.6 cooled 6 melts of about 100 atoms (starting temperature 2300 to 2700 K) at 64 to 75 K/ps, with its pressure corrected to DFT's, to 45% of their starting temperature, and then to 300 K in a few ps. VASP, in r²SCAN+rVV10 without spin, then relaxed each glass's atoms and volume at 0 K. Springs kept the hot anions from pairing. So fast a quench leaves more disorder than a real glass has, and the composition may really crystallise or unmix.", "cell": "Number 2 of 6. One cell's values scatter about the glass's.", "atoms_in_the_cell": {"Al": 4, "B": 26, "Li": 16, "O": 53}, "structure": {"method": "A learned potential's quench, last relaxed in r²SCAN+rVV10 by our DFT code.", "cubic_cell_side_angstrom": 10.156, "positions_angstrom": {"Al": [[5.66, 0.62, 3.75], [9.05, 2.19, 6.55], [6.74, 4.21, 2.19], [0.43, 5.24, 9.26]], "B": [[3.94, 1.65, 5.84], [1.69, 5.61, 6.92], [2.31, 7.34, 1.41], [3.49, 2.23, 8.26], [2.26, 0.41, 7.03], [0.44, 8.83, 6.37], [7.2, 4.4, 7.44], [3.76, 8.32, 10.01], [5.7, 6.49, 6.84], [7.25, 3.28, 9.66], [4.45, 4.19, 3.59], [8.19, 0.89, 2.57], [2.33, 3.7, 2.28], [7.3, 8.84, 1.58], [0.51, 0.91, 1.98], [9.35, 2.73, 9.0], [5.51, 0.96, 8.98], [3.52, 6.98, 7.91], [9.09, 8.89, 8.26], [0.27, 7.89, 10.0], [5.19, 9.98, 1.03], [7.29, 0.24, 7.45], [8.91, 5.15, 3.43], [7.89, 6.49, 1.75], [6.41, 8.04, 4.94], [2.57, 3.9, 10.05]], "Li": [[6.77, 5.41, 4.83], [1.31, 8.61, 3.46], [9.19, 7.2, 5.06], [2.74, 0.55, 1.5], [4.04, 4.47, 6.23], [1.08, 0.92, 4.62], [7.94, 0.44, 9.99], [0.96, 0.61, 9.16], [0.89, 4.04, 4.66], [0.72, 5.72, 2.57], [1.34, 3.26, 7.16], [2.94, 5.9, 4.29], [5.17, 7.07, 1.85], [4.85, 2.44, 1.14], [10.11, 2.97, 1.22], [8.82, 2.6, 4.0]], "O": [[8.0, 10.03, 1.66], [2.24, 5.05, 5.84], [4.53, 6.13, 7.5], [6.66, 5.92, 1.73], [4.85, 5.06, 4.53], [5.96, 8.75, 1.45], [3.07, 4.02, 3.42], [2.75, 3.37, 8.79], [0.8, 1.25, 0.72], [1.34, 8.06, 0.69], [1.02, 3.81, 2.41], [4.58, 1.93, 9.17], [2.14, 6.96, 2.68], [2.23, 6.76, 7.57], [2.59, 1.06, 8.18], [8.07, 2.21, 9.21], [3.92, 9.56, 0.38], [7.98, 3.58, 6.76], [9.83, 5.48, 4.3], [9.42, 1.51, 2.51], [6.02, 0.68, 7.74], [1.91, 5.08, 10.15], [7.88, 4.23, 3.55], [0.58, 8.52, 5.11], [0.62, 5.04, 7.54], [0.06, 2.39, 5.31], [9.89, 9.04, 9.39], [1.32, 0.26, 2.84], [4.8, 1.68, 4.84], [3.92, 2.58, 6.87], [5.92, 9.18, 4.37], [5.24, 3.57, 2.68], [2.88, 0.69, 5.83], [6.04, 0.42, 10.12], [8.99, 5.74, 2.12], [6.85, 4.25, 8.78], [9.5, 8.31, 7.1], [3.56, 7.28, 0.77], [6.71, 5.54, 6.78], [7.36, 7.23, 4.45], [3.0, 3.29, 1.09], [8.15, 7.79, 1.47], [4.87, 0.67, 2.13], [9.66, 3.82, 9.74], [5.73, 7.66, 6.17], [10.1, 2.14, 8.04], [6.92, 3.24, 0.79], [1.2, 9.72, 7.13], [7.85, 9.48, 8.36], [8.06, 0.75, 6.48], [7.29, 1.33, 3.46], [9.85, 6.72, 9.69], [3.83, 8.08, 8.68]]}}, "density": {"method": "The volume that VASP's r²SCAN+rVV10 gave after the learned potential's quench.", "known_error": "It was 4% from the measured density (root mean square) in 45 oxide glasses and dense films.", "g_per_cm3": 2.14}, "thermal_conductivity": {"method": "Calculated by the harmonic theory of Allen and Feldman, in r²SCAN+rVV10 without spin, by our plane-wave PAW DFT code. That relaxed the cell's atoms again at its volume, to 0.003 eV/Å, and found its force constants by perturbation theory, at 500 eV and Γ. They were interpolated to 4×4×4 wavevectors, with the long-ranged forces of the Born charges. A mode's diffusivity sums its couplings to the others by the heat flux, and we gave that sum's delta function a Gaussian's standard deviation of 1.7 meV, which is four spacings of the lower half of the modes. The modes have Bose–Einstein statistics, and the structure is frozen at every temperature. Anharmonicity, the long free paths of sound waves, any electrons' heat and a film's interfaces are left out.", "known_error": "It usually reads low, and it failed its check on films. For about 55 bulk oxide glasses at room temperature, it gave a median 0.8 of the measured value, and 0.65 to 1.1 for eight in ten. About a quarter of those were measured as diffusivities, which we multiplied by our own heat capacities. For 19 oxide and nitride films the median was 0.8 too, but that range was 0.5 to 1.6, and it predicted the changes between one laboratory's films no better than assuming none. In–Zn and In–Ga–Zn oxides read 0.45 to 0.75, and no oxide of Hf or Zr could be checked. Other temperatures are nearly unchecked, and the cold values can be much lower still, as Si₃N₄'s was at 100 K.", "at_300_k_w_per_m_k": 0.775, "along_x_y_and_z_at_300_k_w_per_m_k": [0.786, 0.72, 0.819], "by_temperature_w_per_m_k": {"100 K": 0.383, "150 K": 0.525, "200 K": 0.631, "250 K": 0.712, "300 K": 0.775, "400 K": 0.868, "500 K": 0.931, "600 K": 0.976}}, "dielectric_response": {"method": "Perturbation theory in r²SCAN+rVV10 by our DFT code, on a shifted 2×2×2 mesh, with the ions' part from the harmonic modes at Γ. One soft mode can dominate that part in a cell.", "known_error": "These weren't themselves checked against measurements. In 356 oxide cells both constants were a median 2% above those of a method in VASP, whose static constant erred by about 25% against measured oxides. That one was 1.6 to 1.8 times too high for five of nine films with much La or Zr, and only 0.4 to 0.6 of the four highest measured constants, those of Nb₂O₅, SrTa₂O₆, LaLuO₃ and a bismuth borate.", "electronic_dielectric_constant": 2.38, "static_dielectric_constant": 5.75, "mean_born_charges_e": {"Al": 2.68, "B": 2.17, "Li": 1.04, "O": -1.58}}, "run_times": ["r²SCAN+rVV10 relaxation, perturbation theory with a field and Allen–Feldman sums in our DFT code (99 atoms): 315 s on 16 vCPUs (AMD EPYC)."]}